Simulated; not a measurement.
{"formula": "Ba2Pd3CuSn4", "space_group": "P-4m2", "property": "plasma frequency and Fermi velocity", "method": {"name": "r²SCAN", "program": "The DFT code and BoltzTraP2 26.3.1", "known_error": "In our tests on 28 metals, its plasma frequencies missed the measured ones by 13% in the median and were mostly too high, most of all in the magnets Fe and FeSn, at 1.7 and 2.6 times the measured."}, "notes": ["BoltzTraP2 interpolated the bands from 228 irreducible k-points. The sums over the Fermi surface are at 300 K, without spin–orbit coupling. The plasma frequency is Drude's, unscreened. All electrons are taken to have one mean free path λ, which isn't calculated. Correlations that make electrons heavier are left out."], "values": {"plasma_frequency_eV": 4.25, "rms_fermi_velocity_1e5_m_per_s": 5.7, "resistivity_times_mean_free_path_1e-16_ohm_m2": 16.7, "lowest_plasma_frequency_eV": 2.96, "highest_plasma_frequency_eV": 4.76, "resistivity_times_mean_free_path_along_best_axis_1e-16_ohm_m2": 13.1, "resistivity_times_mean_free_path_along_worst_axis_1e-16_ohm_m2": 36.5}, "structure": {"cell": {"a": 4.735, "c": 10.842}, "sites": [["Ba", "2g", 0, 0.5, 0.2451], ["Pd", "1a", 0, 0, 0], ["Pd", "2g", 0, 0.5, 0.6287], ["Cu", "1b", 0.5, 0.5, 0], ["Sn", "1c", 0.5, 0.5, 0.5], ["Sn", "1d", 0, 0, 0.5], ["Sn", "2g", 0, 0.5, 0.8838]], "relaxed_in": "r²SCAN", "starting_structure": "a calculated one from the Alexandria database"}, "ground_state": {"method": "r²SCAN", "program": "dft", "energy_above_hull_meV_per_atom": 28, "magnetic_order": "none"}, "notes_on_the_results": {"notes": ["The plasma frequency is 4.76 eV in the ab plane and 2.96 along c, with a root mean square of 4.25. On their own k-mesh, these sums have 0.52 states per eV and atom at the Fermi level.", "The resistivity times λ is 13.1 × 10⁻¹⁶ Ω m² in the ab plane and 36.5 along c, with a harmonic mean of 16.7."]}, "run_times": {"this_property": ["r²SCAN single point with band energies (10 atoms, 196 k-points, bands at 40 k-points): 32 s on 4 vCPUs (AMD EPYC).", "r²SCAN single point with band energies, 4 runs (10 atoms, 196 k-points): from 16 s (bands at 93 k-points) to 39 s (bands at 320 k-points) on 16 vCPUs (AMD EPYC), summing to 1.8 min.", "BoltzTraP2, band interpolation and Boltzmann transport, 3 runs (10 atoms): from 3 s (7 bands, 40 irreducible k-points) to 5 s (7 bands, 228 irreducible k-points) on 4 vCPUs (Intel Xeon), summing to 13 s.", "Together these used 32 vCPU-minutes."]}}